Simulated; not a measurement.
{"formula": "Co5GaS8", "space_group": "F-43m", "property": "refractive index and optical absorption", "method": {"name": "r²SCAN by independent particles, moved to HSE06's gap, without excitons, local fields, phonons or spin–orbit coupling", "program": "dft", "known_error": "We have no test on magnets, and in our tests on 54 other crystals with direct gaps over 1.2 eV, it missed the refractive index measured below the gap by 3% on average."}, "notes": ["HSE06 can open a false gap in a magnetic chalcogenide, pnictide or intermetallic compound of V, Cr, Fe, Co or Ni that is really a metal, or make a real gap far too wide: in one of our tests three times the measured one.", "The onsets share the error of HSE06's gap. In our tests on 44 magnetic insulators of 3d metals, HSE06 missed the measured gap, mostly an edge of absorption, by 0.7 eV on average, and was usually too wide.", "The remaining notes are on the crystal's structure and ground state.", "r²SCAN's large moments can open a gap in a chalcogenide or pnictide of Fe, Co or Ni that is really a metal, as FeSe is, though a real gap may also be over twice as wide.", "r²SCAN can choose the wrong magnetic order, or give one to a crystal that really has none."], "caution": "Some of these results are doubtful; see the notes after them.", "structure": {"cell": {"a": 9.525}, "sites": [["Co", "4a", 0, 0, 0], ["Co", "16e", 0.6275, 0.6275, 0.6275], ["Ga", "4c", 0.25, 0.25, 0.25], ["S", "16e", 0.3887, 0.3887, 0.3887], ["S", "16e", 0.8626, 0.8626, 0.8626]], "relaxed_in": "r²SCAN", "starting_structure": "a calculated one from the Alexandria database"}, "values": {"refractive_index_at_long_wavelengths": 3.77, "electronic_permittivity": 14.2, "refractive_index_at_589_nm": 3.91, "abbe_number": null, "onset_of_direct_absorption_at_1_per_μm_eV": 1.11, "onset_above_band_gap_eV": 0.37, "onset_of_direct_absorption_at_10_per_μm_eV": 1.52, "direct_absorption_at_589_nm_per_μm": 38, "efficiency_of_an_ideal_solar_cell_0.5_μm_thick_by_direct_absorption_percent": 18.1}, "ground_state": {"method": "r²SCAN", "program": "dft", "energy_above_hull_meV_per_atom": 20, "magnetic_order": "antiferromagnetic"}, "notes_on_the_results": {"notes": ["Every transition is moved up by 0.71 eV, which makes the least direct gap 1.11 eV, as in HSE06. The band gap in HSE06 is 0.74 eV, and without phonons nothing is absorbed between the two.", "The transition across r²SCAN's least direct gap is weak: its Kane energy 2|p|²/m is 0.02 eV, as a mean over polarisations. The first transition at that point whose mean Kane energy is 1 eV or more lies 2.29 eV higher.", "The polarisations' onsets lie close together: their spread, from where one reaches 1 per μm to where all do, is 0.04 eV.", "Up to 8 eV, the mean ε₂, smoothed, has peaks of 14 at 2.6 eV and 9.6 at 4.5 eV.", "Light of 589 nm lies above the direct gap, so the index there is the real part of a complex one, which we haven't tested and which can change fast with the wavelength. The mean index doesn't rise from 656 nm to 486, where it is 4.33 and 3.74, so it has no Abbe number.", "Sunlight (AM1.5G) offers 58.5 mA/cm² above the band gap of 0.74 eV, of which a film 500 nm thick on a mirror, with no reflection at its front, absorbs 43.5 by direct transitions. With only the radiative loss of a perfect absorber with that gap, a film's efficiency would be 18.1%. With so indirect a gap a real film also absorbs with a phonon's help, as silicon does, and could be far more efficient. That is as uncertain as the absorption near the edge.", "The shift exceeds the gap that it corrects, so the strength of the absorption near the edge is uncertain. Where that absorption is strong, the index is uncertain too, even at long wavelengths. In a magnet one shift for all transitions is crude, and those within an ion's own shell, which colour many such crystals, are missing. Its magnetic order, with its orbitals, has less symmetry than the given structure, and so adds to any difference between polarisations. Domains, or warmth, would average that part out.", "The order of its spins splits polarisations that the given structure makes alike, so the spread of the onsets is unsure, and the birefringence may owe something to that order.", "The remaining notes are on the crystal's structure and ground state.", "The Co ions lie on a symmetry axis and, by a rough count from the net moment, may have their d level partly filled. Uniform strains that split it led to no clearly lower state, but no run started from a Jahn–Teller distortion that alternates from ion to ion. So r²SCAN could have missed a gap that needs such a distortion, or an order of the orbitals or charges.", "In its magnetic order, a distortion strains the crystal by up to 0.6% and shifts atoms by up to 0.04 Å, which is averaged out in the structure that is given."]}, "run_times": {"this_property": ["HSE06 single point with band energies (28 atoms, 25 k-points, bands at 4 k-points, spin-polarised): 2.8 min on 16 vCPUs (AMD EPYC).", "PBEsol+U single point, 2 runs (28 atoms, 16 k-points, spin-polarised): 17 to 23 s each on 4 vCPUs (AMD EPYC).", "PBEsol+U search for the lowest filling of the orbitals (28 atoms, 16 k-points, spin-polarised, light settings): 3.5 min on 4 vCPUs (AMD EPYC).", "HSE06 single point with band energies (28 atoms, 25 k-points, bands at 4 k-points, spin-polarised): 7.8 min on 16 vCPUs (AMD EPYC).", "r²SCAN single point with independent-particle optics, 2 runs (28 atoms, 256 k-points, spin-polarised): 1.8 min (1 k-point for the optics, 83 empty bands) and 64 min (140 empty bands) on 16 vCPUs (AMD EPYC).", "Together these used 21 vCPU-hours."]}}